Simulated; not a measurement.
{"material": "amorphous SiO₂/largely crystalline HfO₂ with an oxide layer of 75% Mg and 25% Ga", "family": "dipole layers between amorphous silica and largely crystalline hafnia", "design": {"dopant": "Ga", "codopant": "Mg", "share": 75}, "added_cations_1e14_per_cm2": {"Ga": 1.81, "Mg": 5.44}, "method": "Learned potentials made this structure. NEP89 quenched the two films, and PET-MAD relaxed them, and then, with every mass set to 25 u, melted the middle of the stack at 5000 K, held it at 3200 K for 4.5 ps, cooled it to 1400 K in 9 ps and then to 100 K, and relaxed it. r²SCAN at 500 eV (PAW, Γ point, dipole correction) then relaxed it for up to 12 steps, towards 0.12 eV/Å. Atoms tagged 0 stayed where the potentials put them, and those tagged 2 moved as one body. The undoped stacks' and crystalline oxides' values were calculated beforehand in the DFT code, with the same PAW files. A threshold shift is the vacuum step of a blank, which is the same stack with a layer of HfO₂, less this stack's.", "check_against_measurements": "This method missed its check: for six elements, differences between mean shifts were 0.32 V off, where 0.25 was allowed and predicting no change gives 0.44. That supports a large change's direction, and not its size. The other quantities are unchecked. No measured shift was compared for Ga.", "limits": "There is no silicon channel, gate metal or fixed charge, and the layer was put at the interface by hand. The potentials have no explicit long-range electrostatics. PET-MAD's energies favour large dipoles more than r²SCAN's do, so it probably exaggerates differences between layers. The slab's free faces can set its gap. The melt's height is fixed by an assumed volume for each oxide, which the added thickness mostly repeats.", "note": "This is one small glass. Its step scatters from glass to glass by 0.6 to 1.2 V, depending on the layer, so only the mean of many is a prediction. A state's shares are as the DFT code divides it among the atoms, and another division would give other shares.", "zero_of_the_shifts": "The blank only adds HfO₂ to HfO₂, which should shift nothing, yet its vacuum step lies 0.26 ± 0.05 V from that of the stack with no layer, for an unknown cause. So the zero of these shifts is unsure by about that much, and those from the blank were mostly more negative than the measured ones. This layer's mean shift is negative from the blank and positive from the stack with no layer, so the calculation doesn't show which way it moves a threshold.", "threshold_shift_of_all_cells_V": {"mean": -0.257, "standard_error": 0.077, "cells": 128, "mean_from_the_stack_with_no_layer": 0.007}, "r2SCAN": {"vacuum_step_hafnia_less_silica_eV": -2.002, "slab_gap_eV": 3.759, "highest_filled_state_shares": {"O": 0.95, "Si": 0.03, "Hf": 0.0, "Mg": 0.02, "Ga": 0.0}, "lowest_empty_state_shares": {"O": 0.4, "Si": 0.0, "Hf": 0.6, "Mg": 0.0, "Ga": 0.0}, "threshold_shift_V": 0.712, "largest_force_left_eV_per_angstrom": 0.059, "dopants": {"Ga": {"effective_coordination_number": 4.09, "oxygen_bond_angstrom": 1.872, "share_of_its_oxygens_on_Si": 0.56, "share_of_its_oxygens_on_Hf": 0.56}, "Mg": {"effective_coordination_number": 4.34, "oxygen_bond_angstrom": 2.02, "share_of_its_oxygens_on_Si": 0.84, "share_of_its_oxygens_on_Hf": 0.37}}, "Si_O_Si_bridges": 37, "oxygens_on_one_Si": 22, "O_O_bonds": 0}, "structure_from_the_learned_potentials": {"cell_angstrom": [10.5, 10.5, 28.0], "elements": "O Si O Si O O O Si Si Si Si O O O O O O O Si O O O O O O O O Si Si O O O Si Si Si Si O O O O O Si O Si Si O O Si O O O Si Si Si O O Si O O O O O O O O O O Si Si O O Si O O O Hf Hf O O O O Hf Hf O O Hf O O O Hf Hf O Hf O O O O O O Hf Hf Hf O Hf Hf O O O O O O O O O Hf Hf Hf O O O O Hf Hf O O O Hf O O Hf O Hf Hf O Hf O O O O Hf O O O O Mg O Mg O O Mg Ga O Mg O Ga O O Mg O O Mg", "tags": "00011100100010000111001100100010110000110000111000011111110011111011111012211122112222122111112111222211121111111112222122222211112121212212222211111111111111111", "positions_angstrom": [[5.39, 8.342, 5.771], [2.246, 3.444, 5.854], [2.34, 6.485, 7.839], [10.334, 9.724, 11.757], [7.986, 3.906, 11.069], [6.82, 8.265, 12.356], [1.194, 2.421, 5.137], [0.856, 8.887, 6.353], [7.805, 3.292, 9.613], [4.861, 2.137, 6.469], [2.404, 6.354, 6.21], [0.125, 1.775, 7.462], [0.197, 5.436, 15.333], [1.341, 10.381, 5.916], [5.27, 7.155, 8.086], [6.27, 3.005, 6.481], [5.158, 4.375, 8.329], [3.93, 2.804, 10.445], [3.571, 9.114, 10.833], [3.569, 8.355, 12.266], [3.773, 2.955, 5.562], [7.704, 4.504, 8.365], [2.193, 5.227, 10.646], [9.955, 0.4, 12.735], [3.962, 6.274, 5.841], [1.108, 8.76, 7.95], [2.525, 8.134, 9.983], [6.443, 4.4, 7.334], [5.823, 9.786, 6.384], [7.312, 9.922, 5.795], [10.201, 10.256, 10.178], [1.628, 7.661, 5.615], [4.486, 5.453, 15.46], [5.367, 10.172, 15.515], [0.986, 2.712, 8.442], [5.941, 8.342, 8.942], [6.418, 5.698, 6.342], [5.719, 9.681, 8.013], [1.182, 8.958, 12.174], [2.094, 2.289, 12.236], [4.353, 1.982, 8.02], [0.433, 1.247, 5.959], [5.031, 0.62, 5.911], [8.786, 10.09, 6.348], [10.062, 3.95, 15.403], [7.326, 7.93, 9.673], [7.654, 10.311, 10.478], [1.553, 7.498, 8.852], [9.752, 8.802, 6.085], [9.444, 0.815, 5.496], [1.853, 4.984, 5.519], [0.93, 6.65, 14.526], [0.669, 5.081, 10.121], [7.643, 8.784, 11.05], [0.43, 3.202, 16.646], [1.694, 6.01, 13.269], [2.726, 1.762, 10.833], [4.702, 9.216, 14.455], [0.121, 3.906, 9.089], [8.699, 10.322, 7.964], [9.129, 8.496, 11.731], [6.37, 2.53, 9.609], [4.745, 6.154, 14.086], [0.366, 6.629, 9.57], [1.651, 1.85, 9.624], [2.088, 3.343, 7.453], [0.01, 4.718, 11.552], [8.858, 0.386, 9.487], [4.898, 2.978, 9.166], [8.81, 2.005, 9.421], [6.768, 0.505, 15.411], [5.295, 6.881, 6.484], [8.472, 9.761, 17.844], [7.861, 0.681, 22.859], [7.533, 9.431, 21.046], [5.003, 5.971, 18.693], [7.159, 0.726, 17.401], [9.252, 7.41, 18.093], [10.302, 0.686, 22.808], [5.004, 9.437, 20.849], [0.992, 7.717, 19.222], [8.384, 7.461, 13.656], [1.17, 4.181, 21.334], [2.61, 4.18, 22.861], [5.051, 7.685, 22.808], [9.006, 5.931, 22.434], [6.125, 4.143, 19.223], [7.861, 4.181, 22.863], [2.283, 2.431, 21.047], [10.187, 2.656, 18.633], [7.446, 7.874, 17.337], [5.906, 9.428, 17.02], [7.242, 4.036, 17.308], [3.684, 4.37, 18.552], [2.611, 0.68, 22.86], [10.247, 7.681, 14.156], [3.204, 4.356, 15.492], [0.481, 0.785, 18.979], [7.533, 2.432, 21.047], [3.755, 5.93, 22.435], [3.756, 9.429, 22.434], [6.42, 4.182, 21.336], [6.766, 5.998, 17.555], [10.396, 5.881, 18.77], [10.253, 9.332, 18.677], [2.283, 9.431, 21.046], [0.977, 4.086, 19.252], [3.678, 7.607, 18.971], [5.831, 2.387, 17.334], [9.007, 4.481, 18.495], [8.516, 3.976, 15.785], [6.234, 7.852, 19.157], [2.917, 2.405, 17.281], [7.532, 7.808, 15.383], [4.478, 2.463, 18.828], [1.17, 0.681, 21.335], [9.007, 2.431, 22.436], [10.302, 4.186, 22.805], [10.256, 2.438, 20.85], [1.034, 9.358, 17.208], [7.861, 7.681, 22.86], [1.171, 7.681, 21.332], [9.006, 9.431, 22.435], [2.61, 7.679, 22.859], [10.255, 9.44, 20.849], [10.254, 5.94, 20.849], [4.69, 9.416, 18.773], [1.783, 0.39, 14.88], [6.162, 0.562, 19.189], [2.36, 7.659, 17.355], [2.283, 5.93, 21.046], [2.418, 0.454, 16.748], [6.42, 7.681, 21.335], [3.57, 0.612, 18.874], [6.42, 0.68, 21.334], [1.459, 5.821, 17.483], [7.533, 5.93, 21.048], [10.302, 7.686, 22.805], [2.034, 7.59, 15.287], [3.756, 2.43, 22.436], [5.005, 2.437, 20.852], [5.051, 4.185, 22.807], [5.052, 0.682, 22.807], [5.004, 5.94, 20.851], [4.506, 2.769, 15.811], [4.267, 0.851, 15.781], [2.007, 7.12, 11.728], [8.431, 2.152, 17.834], [8.296, 5.598, 13.359], [2.523, 9.201, 13.94], [2.282, 4.174, 17.174], [3.244, 0.198, 10.89], [0.755, 1.474, 13.567], [5.016, 8.787, 10.208], [9.043, 4.23, 12.488], [4.166, 6.434, 16.777], [5.678, 4.384, 15.872], [5.14, 7.785, 13.267], [10.24, 3.279, 13.888], [3.5, 9.296, 17.038], [1.809, 4.273, 12.419]]}, "structure_after_r2SCAN": {"cell_angstrom": [10.5, 10.5, 28.0], "elements": "O Si O Si O O O Si Si Si Si O O O O O O O Si O O O O O O O O Si Si O O O Si Si Si Si O O O O O Si O Si Si O O Si O O O Si Si Si O O Si O O O O O O O O O O Si Si O O Si O O O Hf Hf O O O O Hf Hf O O Hf O O O Hf Hf O Hf O O O O O O Hf Hf Hf O Hf Hf O O O O O O O O O Hf Hf Hf O O O O Hf Hf O O O Hf O O Hf O Hf Hf O Hf O O O O Hf O O O O Mg O Mg O O Mg Ga O Mg O Ga O O Mg O O Mg", "tags": "00011100100010000111001100100010110000110000111000011111110011111011111012211122112222122111112111222211121111111112222122222211112121212212222211111111111111111", "positions_angstrom": [[5.39, 8.342, 5.771], [2.246, 3.444, 5.854], [2.34, 6.485, 7.839], [10.295, 9.788, 11.738], [7.921, 3.928, 11.063], [6.776, 8.398, 12.332], [1.194, 2.421, 5.137], [0.856, 8.887, 6.353], [7.783, 3.306, 9.606], [4.861, 2.137, 6.469], [2.404, 6.354, 6.21], [0.125, 1.775, 7.462], [0.068, 5.594, 15.306], [1.341, 10.381, 5.916], [5.27, 7.155, 8.086], [6.27, 3.005, 6.481], [5.158, 4.375, 8.329], [3.92, 2.84, 10.442], [3.556, 9.166, 10.806], [3.527, 8.426, 12.241], [3.773, 2.955, 5.562], [7.704, 4.504, 8.365], [2.162, 5.261, 10.661], [9.88, 0.467, 12.699], [3.962, 6.274, 5.841], [1.108, 8.76, 7.95], [2.506, 8.169, 9.978], [6.443, 4.4, 7.334], [5.823, 9.786, 6.384], [7.312, 9.922, 5.795], [10.191, 10.3, 10.16], [1.628, 7.661, 5.615], [4.359, 5.67, 15.391], [5.264, 10.41, 15.423], [0.986, 2.712, 8.442], [5.941, 8.342, 8.942], [6.418, 5.698, 6.342], [5.719, 9.681, 8.013], [1.144, 9.037, 12.167], [2.046, 2.362, 12.215], [4.353, 1.982, 8.02], [0.433, 1.247, 5.959], [5.031, 0.62, 5.911], [8.786, 10.09, 6.348], [9.958, 4.097, 15.34], [7.323, 7.951, 9.682], [7.634, 10.369, 10.444], [1.553, 7.498, 8.852], [9.752, 8.802, 6.085], [9.444, 0.815, 5.496], [1.853, 4.984, 5.519], [0.82, 6.796, 14.49], [0.65, 5.103, 10.103], [7.622, 8.857, 11.024], [0.32, 3.354, 16.576], [1.554, 6.116, 13.241], [2.711, 1.812, 10.835], [4.602, 9.445, 14.372], [0.121, 3.906, 9.089], [8.699, 10.322, 7.964], [9.101, 8.554, 11.709], [6.36, 2.524, 9.603], [4.618, 6.336, 14.004], [0.35, 6.647, 9.55], [1.648, 1.852, 9.62], [2.088, 3.343, 7.453], [-0.052, 4.77, 11.516], [8.853, 0.425, 9.463], [4.892, 2.981, 9.161], [8.807, 2.039, 9.407], [6.663, 0.741, 15.312], [5.295, 6.881, 6.484], [8.359, 9.986, 17.74], [7.74, 0.918, 22.756], [7.412, 9.668, 20.942], [4.904, 6.199, 18.592], [7.052, 0.96, 17.302], [9.156, 7.641, 17.964], [10.181, 0.923, 22.705], [4.884, 9.675, 20.746], [0.874, 7.948, 19.123], [8.307, 7.586, 13.614], [1.05, 4.418, 21.231], [2.49, 4.417, 22.758], [4.931, 7.923, 22.704], [8.886, 6.168, 22.331], [6.021, 4.364, 19.127], [7.74, 4.418, 22.76], [2.163, 2.668, 20.944], [10.073, 2.872, 18.544], [7.337, 8.106, 17.244], [5.794, 9.662, 16.921], [7.135, 4.26, 17.216], [3.588, 4.598, 18.472], [2.49, 0.917, 22.757], [10.144, 7.848, 14.159], [3.082, 4.574, 15.428], [0.38, 1.007, 18.88], [7.412, 2.67, 20.944], [3.635, 6.168, 22.332], [3.636, 9.667, 22.331], [6.3, 4.42, 21.233], [6.686, 6.224, 17.49], [10.28, 6.112, 18.664], [10.135, 9.558, 18.564], [2.162, 9.668, 20.943], [0.862, 4.314, 19.153], [3.575, 7.829, 18.892], [5.724, 2.61, 17.231], [8.906, 4.714, 18.382], [8.402, 4.102, 15.691], [6.131, 8.092, 19.057], [2.811, 2.628, 17.207], [7.377, 7.984, 15.294], [4.378, 2.68, 18.729], [1.049, 0.918, 21.232], [8.886, 2.669, 22.333], [10.181, 4.424, 22.702], [10.135, 2.675, 20.747], [0.922, 9.575, 17.112], [7.741, 7.918, 22.757], [1.05, 7.918, 21.229], [8.886, 9.668, 22.332], [2.49, 7.917, 22.756], [10.134, 9.678, 20.746], [10.134, 6.177, 20.746], [4.578, 9.641, 18.676], [1.696, 0.542, 14.812], [6.051, 0.795, 19.087], [2.25, 7.885, 17.284], [2.162, 6.167, 20.943], [2.306, 0.67, 16.67], [6.3, 7.918, 21.232], [3.461, 0.834, 18.786], [6.299, 0.918, 21.231], [1.361, 6.039, 17.409], [7.413, 6.168, 20.945], [10.181, 7.923, 22.702], [1.935, 7.739, 15.229], [3.635, 2.667, 22.333], [4.885, 2.674, 20.749], [4.93, 4.422, 22.704], [4.931, 0.92, 22.704], [4.884, 6.177, 20.748], [4.399, 2.99, 15.722], [4.159, 1.071, 15.721], [1.989, 7.186, 11.718], [8.307, 2.376, 17.793], [8.241, 5.729, 13.303], [2.444, 9.347, 13.868], [2.173, 4.39, 17.122], [3.247, 0.253, 10.899], [0.652, 1.588, 13.506], [4.997, 8.81, 10.189], [8.969, 4.34, 12.449], [4.066, 6.666, 16.698], [5.558, 4.623, 15.818], [5.105, 7.974, 13.26], [10.176, 3.409, 13.844], [3.388, 9.51, 16.957], [1.723, 4.35, 12.43]]}, "run_times": ["melt and quench of 2 cells with the learned potential PET-MAD, 64 runs (161 atoms): 2,047 to 5,762 s each on 4 vCPUs (AMD EPYC, Intel Xeon).", "r²SCAN relaxation, 128 runs (161 atoms): 95 to 1,109 s each on 16 vCPUs (AMD EPYC, Intel Xeon).", "HSE06 single point, 4 runs (161 atoms): 437 to 727 s each on 16 vCPUs (AMD EPYC, Intel Xeon)."]}